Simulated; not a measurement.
{"guest": "S", "face": "Cu(110)", "about": "S in place of Cu, from the face inwards. That bears on whether it gathers at the face of a growing film of Cu, or is buried in it.", "method": "Plane-wave PAW DFT in VASP 6.6.1, with its usual datasets at 450 eV. rev-vdW-DF2 made the structures, from the proposals of the learned potential PET-MAD. RPBE, BEEF-vdW and r²SCAN+rVV10 are single points on those, with all lengths scaled to each one's own lattice. The face is an ideal one, in a small cell with no other defect, and energies are electronic unless they say otherwise. The slab is Cu54, 10.1 Å thick with its lowest 18 atoms held, in a cell of 0.55 nm² by 23.7 Å. Its k-mesh is 3×3 for structures and 7×7 for energies, which are extrapolated from a Gaussian smearing of 0.2 eV, and have a dipole correction. The slab's runs have no spin, and each state was tested for a magnet from one start in rev-vdW-DF2. Against rev-vdW-DF2's, lengths are +2.0% in RPBE, +1.6% in BEEF-vdW, -1.0% in r²SCAN+rVV10. The guest is counted from H2S less H2, in the gas, and the atom that it replaces from solid Cu.", "search": "One Cu atom was replaced in each of 4 of its planes. At each site, PET-MAD relaxed 32 starts up to 1.5 Å off the site, and DFT the lowest one or two that stayed within 2.4 Å of it and left the other atoms on theirs. Any structure in which whole planes of the film had slid was set aside, even if lower, since these values are for the unfaulted film. The guest may be lower between the atoms, on top of the face, or where a neighbour has filled the site, none of which is sought here, and nor is any barrier.", "known_errors": ["Our check against measurements, mostly quoted ones, had only lone atoms in pure metals, with no halogen and only two on a lattice site. It added the interstitials' zero-point energies. For the deepest H's energy against the enthalpy of solution in the bulk, in 14 cases (H), rev-vdW-DF2 was off by a mean 0.11 eV (24% of their mean size), and by 21% in the changes between them, which met our mark. The first figure is 42% in RPBE, 52% in BEEF-vdW and 23% in r²SCAN+rVV10. For the face's state against the deepest, beside the enthalpy of segregation, in 15 cases (C, S, Si and H), rev-vdW-DF2 was off by a mean 0.29 eV (23% of their mean size), and by 56% in the changes between them, which missed our mark. The first figure is 25% in RPBE, 25% in BEEF-vdW and 30% in r²SCAN+rVV10. Those on a lattice site were off by 0.70 eV (50%) and 0.75 eV (79%), against measurements that we had marked beforehand as weak.", "In random samples, the differences between a case's states and tops moved by a mean 0.01 eV (1% of their mean size) and at most 0.10 eV, in 174 cases, with two more k-points each way in rev-vdW-DF2. Lone atoms' formation energies then moved by a mean 0.01 eV (1% of their mean size) and at most 0.14 eV, in 171 cases. The Bader charges' grid wasn't tested.", "Our DFT code, a second code with its own datasets, differed on the energies between states and tops by a mean 0.02 eV (1% of their mean size) and at most 0.14 eV, in 122 cases, and in r²SCAN+rVV10 by a mean 0.02 eV (1% of their mean size) and at most 0.15 eV, in 122 cases. It didn't repeat the formation energies.", "On lattice sites, a larger slab moved those differences in rev-vdW-DF2 by a mean 0.11 eV (13% of their mean size) and at most 0.53 eV, in 18 cases, and the formation energies by a mean 0.09 eV (5% of their mean size) and at most 0.59 eV, in 20 cases.", "Between the atoms, a larger slab moved those differences in rev-vdW-DF2 by a mean 0.08 eV (4% of their mean size) and at most 0.37 eV, in 9 cases, and the formation energies by a mean 0.05 eV (4% of their mean size) and at most 0.20 eV, in 9 cases.", "With three times the starts, on the same potential, 1 of 119 states and 1 of 15 tops were new or over 0.05 eV lower."], "sites": [{"site_under_the_outermost_atoms_Å": 0.0, "the_guest_lies": "in the site", "formation_energy_eV": {"rev-vdW-DF2": -1.21, "RPBE": -0.61, "BEEF-vdW": -0.92, "r²SCAN+rVV10": -1.33, "range": "0.72 eV, 71% of their mean size", "signs": "agree"}, "energy_over_that_at_3.7_Å_eV": {"rev-vdW-DF2": -1.77, "RPBE": -1.73, "BEEF-vdW": -1.68, "r²SCAN+rVV10": -2.1, "range": "0.42 eV, 23% of their mean size", "signs": "agree"}, "in_rev-vdW-DF2": {"move_off_the_site_Å": 0.04, "height_over_the_clean_face's_outermost_atoms_Å": 0.04, "nearest_neighbours_Å": {"Cu": [2.5, 2.5, 2.5, 2.5, 2.51, 2.55, 2.56]}, "bader_charge_e": -0.65, "largest_move_of_a_film_atom_Å": 0.05, "it_and_its_neighbours_Å": "S 0.00 0.00 0.04; Cu 0.00 0.00 -2.46; Cu -1.28 -1.79 -1.14; Cu 2.12 -0.58 -1.15; Cu 1.28 1.80 -1.14; Cu -2.12 0.59 -1.15; Cu 0.85 -2.40 0.03; Cu -0.86 2.41 0.03"}}, {"site_under_the_outermost_atoms_Å": 1.2, "the_guest_lies": "beside or over the vacancy, rather than in it", "formation_energy_eV": {"rev-vdW-DF2": -1.16, "RPBE": -0.73, "BEEF-vdW": -0.97, "r²SCAN+rVV10": -1.33, "range": "0.60 eV, 57% of their mean size", "signs": "agree"}, "energy_over_that_at_3.7_Å_eV": {"rev-vdW-DF2": -1.73, "RPBE": -1.85, "BEEF-vdW": -1.73, "r²SCAN+rVV10": -2.1, "range": "0.37 eV, 20% of their mean size", "signs": "agree"}, "in_rev-vdW-DF2": {"move_off_the_site_Å": 2.21, "height_over_the_clean_face's_outermost_atoms_Å": 1.05, "nearest_neighbours_Å": {"Cu": [2.29, 2.29, 2.31, 2.31]}, "bader_charge_e": -0.64, "largest_move_of_a_film_atom_Å": 0.2, "it_and_its_neighbours_Å": "S 0.00 0.00 1.05; Cu -1.94 0.65 0.00; Cu 1.93 -0.65 0.00; Cu 1.12 1.73 0.01; Cu -1.12 -1.73 0.01"}}, {"site_under_the_outermost_atoms_Å": 2.5, "the_guest_lies": "in the site", "formation_energy_eV": {"rev-vdW-DF2": 0.51, "RPBE": 1.08, "BEEF-vdW": 0.71, "r²SCAN+rVV10": 0.7, "range": "0.57 eV, 76% of their mean size", "signs": "agree"}, "energy_over_that_at_3.7_Å_eV": {"rev-vdW-DF2": -0.05, "RPBE": -0.05, "BEEF-vdW": -0.05, "r²SCAN+rVV10": -0.06, "range": "0.01 eV, of values near zero", "signs": "agree"}, "in_rev-vdW-DF2": {"move_off_the_site_Å": 0.19, "height_over_the_clean_face's_outermost_atoms_Å": -2.66, "nearest_neighbours_Å": {"Cu": [2.4, 2.48, 2.48, 2.48, 2.48, 2.57, 2.58, 2.72, 2.72, 2.73, 2.73, 2.76]}, "bader_charge_e": -0.63, "largest_move_of_a_film_atom_Å": 0.1, "it_and_its_neighbours_Å": "S 0.00 0.00 -2.66; Cu 0.00 0.00 -5.07; Cu -2.15 0.61 -3.73; Cu 2.15 -0.61 -3.73; Cu -1.29 -1.83 -3.73; Cu 1.30 1.83 -3.72; Cu 0.85 -2.42 -2.44; Cu -0.85 2.42 -2.44; Cu -2.12 0.61 -1.08; Cu 2.13 -0.61 -1.08; Cu -1.28 -1.82 -1.08; Cu 1.28 1.82 -1.08; Cu 0.00 0.00 0.10"}}, {"site_under_the_outermost_atoms_Å": 3.7, "the_guest_lies": "in the site", "formation_energy_eV": {"rev-vdW-DF2": 0.57, "RPBE": 1.13, "BEEF-vdW": 0.76, "r²SCAN+rVV10": 0.77, "range": "0.56 eV, 69% of their mean size", "signs": "agree"}, "in_rev-vdW-DF2": {"move_off_the_site_Å": 0.21, "height_over_the_clean_face's_outermost_atoms_Å": -3.53, "nearest_neighbours_Å": {"Cu": [2.47, 2.48, 2.48, 2.48, 2.54, 2.58, 2.59, 2.68, 2.68, 2.69, 2.7, 2.79]}, "bader_charge_e": -0.62, "largest_move_of_a_film_atom_Å": 0.17, "it_and_its_neighbours_Å": "S 0.00 0.00 -3.53; Cu -1.28 -1.82 -2.45; Cu 2.14 -0.61 -2.44; Cu -2.14 0.62 -2.44; Cu 1.28 1.82 -2.45; Cu 0.00 0.00 -0.99; Cu 0.86 -2.43 -3.73; Cu -0.85 2.43 -3.73; Cu -2.13 0.61 -5.03; Cu 2.14 -0.60 -5.03; Cu -1.29 -1.82 -5.03; Cu 1.29 1.83 -5.03; Cu 0.00 0.00 -6.32"}}], "doubts": ["Some of these results are doubtful; see the notes after them."], "notes_on_the_results": {"doubts": ["The state at 0.0 Å isn't the lowest that was found. A structure with the guest over 2.4 Å from the site lies 0.28 eV lower, in rev-vdW-DF2 on the structures' mesh, and such structures weren't sought for themselves."]}, "run_times": ["rev-vdW-DF2 single points on a crystal at several volumes in VASP (1 atoms): 406 s on 16 vCPUs (AMD EPYC).", "RPBE single points on a crystal at several volumes in VASP (1 atoms): 24 s on 16 vCPUs (AMD EPYC).", "BEEF-vdW single points on a crystal at several volumes in VASP (1 atoms): 333 s on 16 vCPUs (AMD EPYC).", "r²SCAN+rVV10 single points on a crystal at several volumes in VASP (1 atoms): 81 s on 16 vCPUs (AMD EPYC).", "a search with the learned potential PET-MAD, 5 runs (54 atoms): 49 to 59 s each on 16 vCPUs (AMD EPYC, Intel Xeon).", "rev-vdW-DF2 relaxation of a slab in VASP, with the learned potential PET-MAD choosing the steps, 8 runs (54 atoms): 456 to 1,706 s each on 16 vCPUs (AMD EPYC, Intel Xeon).", "rev-vdW-DF2 single point on a slab in VASP, with Bader's charges by critic2, 5 runs (54 atoms): 898 to 1,264 s each on 16 vCPUs (AMD EPYC, Intel Xeon).", "RPBE, BEEF-vdW and r²SCAN+rVV10 single points on a slab in VASP, 5 runs (54 atoms): 4,400 to 8,013 s each on 16 vCPUs (AMD EPYC).", "rev-vdW-DF2 test for spin in VASP, 5 runs (54 atoms): 879 to 2,285 s each on 16 vCPUs (AMD EPYC, Intel Xeon).", "rev-vdW-DF2 relaxation of a molecule, and its single points in four functionals, in VASP, 2 runs (2 to 3 atoms): 132 to 206 s each on 16 vCPUs (AMD EPYC)."]}